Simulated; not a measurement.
{"step": "Cu(Me-amd)* → Cu* + Me-amd*", "abbreviations": {"Me-amd": "N,N'-dimethylacetamidinate, C4H9N2"}, "face": "η₂-CuAl(001)", "about": "Part of a network of reactions for the thermal atomic layer deposition of CuAl on itself. The slab was cut from the crystal at rev-vdW-DF2's lattice (a = 12.064, b = 4.085, c = 6.914 Å), and is 11.3 Å thick, with its lowest 70% of atoms held and Al and Cu outermost. That cell is monoclinic, with β = 124.9°. In rev-vdW-DF2 it had the lowest surface energy of 43 endings of 6 low-index faces that aren't polar, each in its smallest cell, at chemical potentials midway between those of the film's equilibria with its two neighbouring solids. In rev-vdW-DF2's tests of this slab with Cl, CO and an adatom, a finer k-mesh than the energies' moved an energy of adsorption by up to 0.02 eV (1.6%), a wider cell (where the site was the same) by 0.01 eV (1.1%), and more held layers by 0.05 eV (3.6%), where the percentages are of those energies' mean size. The film is taken to be this form of the crystal, though it may grow in another, or be amorphous.", "method": "Plane-wave PAW DFT in our DFT code. rev-vdW-DF2 made the structures and vibrations, from starts that learned potentials proposed, and r²SCAN+rVV10, optB88-vdW and RPBE are single points on those structures. optB88-vdW is close kin to rev-vdW-DF2, so their agreement shows little, and RPBE has no dispersion, so it binds large fragments too weakly. A star marks what is adsorbed. Each fragment is alone in its cell on a clean face, where a film that grows is crowded and rough. Energies are electronic, with no zero-point energy unless they say so. The slab is Al60Cu55, with its lowest 80 atoms held, in a cell of 1.23 nm² by 30 Å, with a dipole correction. Its k-mesh is 2×2 shifted for structures and 3×3 shifted for energies, which are extrapolated from a Gaussian smearing of 0.2 eV. Each energy had a search for lower electronic states. rev-vdW-DF2's also tested for a magnet, and the other methods have spin only where it found one. Wavenumbers are with the slab held still, so by the reduced mass the stretch of a bond to one of its atoms is too low, by up to about half where that atom is much the lighter. Reactants and products are each at their lowest found, and apart, from runs that aren't among those timed here. For a metal complex that any cycle doses, a whole silane, H2, O2, O3 and N2O, that is only among the forms in which it lands from the gas. Free molecules and solids were relaxed in rev-vdW-DF2 too, in cells and meshes of their own, and each method has one cutoff for them and the slab. Atoms count as bonded within 1.22 times the sum of their covalent radii plus 0.1 Å, and hollows of different stacking aren't told apart.", "search": "The learned potential PET-MAD began 32 scans, and refined the lowest, which it also tried at 24 other places. Another learned potential climbed from 32 copies of the lowest tops. DFT tried 2 of the lowest paths, and a lower one may exist. Moves between sites and conformers are taken to be faster than the step. One calculator jumped between all these structures, which is the likely cause of any warning on its trajectory's energy.", "known_errors": ["Against 15 barriers of small molecules on Ru, Rh, Ir and NiAl, derived from measurements (three are those of functionals that match molecular beams, one of them RPBE), the mean absolute error was 0.41 eV (46% of the mean size) in rev-vdW-DF2, 0.50 (55%) in r²SCAN+rVV10, 0.35 (39%) in optB88-vdW and 0.16 (18%) in RPBE. On average rev-vdW-DF2 put the 7 from the gas 0.56 eV (77%) too low, the 5 splittings on the surface 0.29 eV (31%) too low and the 3 recombinations 0.28 eV (22%) too high. In rev-vdW-DF2, 29 differences between them of over 0.2 eV (0.87 on average) were 58% off, and 86% had the right sign. So rev-vdW-DF2 missed our pass mark (0.2 eV and 25%, with differences under 50% off and 85% right in sign). RPBE met it. Trends between faces are barely tested. No measured case had a halogen, a precursor or a large ligand, or was on Mo or a silicide.", "In all 26 whole reactions that were checked against tabulated enthalpies (of metal halides, carbonyls and RuO₄), all four methods put the way from the gaseous precursor to the film too far uphill, by a mean 1.6 to 1.9 eV a molecule (47% to 57% of the mean size). Their spread doesn't show this error, and how it's shared among the steps is unknown.", "A random 162 steps were searched again on PET-MAD alone, about three times as hard and from another seed. In rev-vdW-DF2 its top was over 0.1 eV lower (about 14% of a typical barrier) in 24, and that much higher in 11. Only 10 of the lower ones were converged saddles that lead to the products, and those were at most 0.5 eV lower.", "As a test of the program alone, VASP made r²SCAN+rVV10 single points on the same structures for 1099 steps of smaller fragments without spin. Its barriers differed from our DFT code's by a mean 0.004 eV (0.6% of their mean size), and by at most 0.03."], "outcome": "The top is a saddle that was converged on DFT's forces, with a negative curvature along its mode. DFT relaxations from its two sides gave the structures before and after it. Those could stop at 0.05 eV/Å, so either may be a shelf and no true minimum.", "top_above_the_reactants_eV": {"rev-vdW-DF2": 0.45, "r²SCAN+rVV10": 0.68, "optB88-vdW": 0.37, "RPBE": 0.34, "range": "0.34 eV, 74% of their mean size (0.31 eV without RPBE)"}, "top_above_the_free_molecule_eV": {"rev-vdW-DF2": -4.06, "r²SCAN+rVV10": -4.28, "optB88-vdW": -4.23, "RPBE": -2.75, "range": "1.53 eV, 40% of their mean size (0.22 eV without RPBE)", "signs": "agree"}, "reaction_energy_eV": {"rev-vdW-DF2": -0.32, "r²SCAN+rVV10": -0.12, "optB88-vdW": -0.41, "RPBE": -0.51, "range": "0.39 eV, 115% of their mean size (0.29 eV without RPBE)", "signs": "agree"}, "rates": {"about": "By transition-state theory, at kT/h over the highest in free energy of the top and the two sides, with no tunnelling, diffusion or count of equivalent paths. Where two fragments meet, a constant is per site, and is to be multiplied by both coverages. The adsorbate's atoms vibrate harmonically on a rigid slab, with imaginary modes and those under 50 cm⁻¹ raised to that, which understates the entropy of what is loosely bound.", "°C": [200, 300, 400], "forward": {"rev-vdW-DF2_zero_point_change_to_the_top_eV": -0.01, "rev-vdW-DF2_prefactor_over_the_top_at_300_°C_per_s": "5.3e+12", "log10_rate_constant_per_s": {"rev-vdW-DF2": [7.9, 8.8, 9.4], "r²SCAN+rVV10": [5.6, 6.8, 7.7], "optB88-vdW": [8.8, 9.5, 10.0], "RPBE": [9.2, 9.8, 10.2], "range": [3.6, 3.0, 2.5], "range_without_RPBE": [3.2, 2.7, 2.3]}}, "backward": {"rev-vdW-DF2_zero_point_change_to_the_top_eV": -0.01, "rev-vdW-DF2_prefactor_over_the_top_at_300_°C_per_s": "2.9e+12", "log10_rate_constant_per_s": {"rev-vdW-DF2": [4.4, 5.8, 6.8], "r²SCAN+rVV10": [4.1, 5.6, 6.6], "optB88-vdW": [4.3, 5.8, 6.8], "RPBE": [3.6, 5.1, 6.2], "range": [0.8, 0.7, 0.6], "range_without_RPBE": [0.3, 0.2, 0.2]}}, "from_the_gas": {"about": "Of an ideal gas that is trapped at every collision, and then either leaves or takes this step, on 15 sites a nm².", "collisions_per_site_and_s_at_10_Pa": [6600.0, 6000.0, 5600.0], "log10_chance_per_collision": {"rev-vdW-DF2": [0.0, 0.0, 0.0], "r²SCAN+rVV10": [0.0, 0.0, 0.0], "optB88-vdW": [0.0, 0.0, 0.0], "RPBE": [0.0, 0.0, 0.0], "range": [0.0, 0.0, 0.0], "range_without_RPBE": [0.0, 0.0, 0.0]}}}, "in_rev-vdW-DF2": {"apart": {"Cu(Me-amd)*": "Cu to 3 Al and 2 Cu; N to 1 Al (×2)", "Cu*": "Cu to 3 Al and 2 Cu", "Me-amd*": "N to 1 Al (×2)"}, "along_the_path": {"before": {"eV_against_the_top_on_the_structures_mesh": -0.45, "parting_Cu1–N6_Å": 2.0, "bonded": "Cu to 3 Al and 2 Cu; N to 1 Al (×2)"}, "top": {"eV_against_the_top_on_the_structures_mesh": 0.0, "parting_Cu1–N6_Å": 3.02, "bonded": "Cu to 1 Al and 1 Cu; N to 1 Al (×2)"}, "after": {"eV_against_the_top_on_the_structures_mesh": -0.27, "parting_Cu1–N6_Å": 4.38, "bonded": "Cu to 2 Al and 2 Cu; N to 1 Al (×2)"}}, "at_the_top": {"bonds_to_the_slab_Å": {"Cu1–Cu(s)": [2.35], "Cu1–Al(s)": [2.38], "N6–Al(s)": [1.95], "N12–Al(s)": [1.96]}, "own_bonds_Å": {"C2–N6": 1.47, "N6–C7": 1.34, "C7–C8": 1.51, "C7–N12": 1.34, "N12–C13": 1.47}, "bader_charge_e": -1.32, "bader_charges_e": {"Cu1": -0.37, "C2": 0.3, "N6": -1.35, "C7": 1.0, "C8": 0.01, "N12": -1.36, "C13": 0.31}, "work_function_eV": {"clean": 4.09, "with_it": 3.23}, "d_band_centre_of_the_bonded_atoms_when_clean_eV": -3.45, "largest_move_of_a_slab_atom_Å": 0.45, "wavenumbers_cm-1": "37i 56 62 96 105 115 136 167 198 223 236 241 254 310 366 447 515 543 628 826 963 1000 1021 1076 1085 1103 1122 1143 1344 1365 1374 1406 1412 1432 1435 1442 1448 1464 1496 2898 2901 2946 2960 2961 2980 2984 3026 3069", "structure_Å": "Cu1 0.00 0.00 1.94; C2 1.77 3.12 2.88; H3 1.05 3.71 2.28; H4 1.23 2.75 3.77; H5 2.57 3.80 3.19; N6 2.26 2.01 2.03; C7 2.85 0.99 2.66; C8 3.28 1.15 4.10; H9 4.23 0.64 4.28; H10 2.53 0.71 4.79; H11 3.40 2.20 4.36; N12 3.08 -0.19 2.06; C13 3.69 -1.26 2.86; H14 3.64 -2.20 2.29; H15 4.75 -1.06 3.07; H16 3.15 -1.42 3.81; Cu(s) 0.12 -1.21 -0.07; Al(s) -0.95 1.11 0.06; Al(s) 2.37 2.54 0.16; Al(s) 2.62 -0.80 0.25"}}, "run_times": ["a search for a fragment's poses with the learned potential PET-MAD (131 atoms): 2,668 s on 16 vCPUs (Intel Xeon).", "a search for a step's saddles with the learned potential PET-MAD (131 atoms): 1,613 s on 16 vCPUs (AMD EPYC).", "rev-vdW-DF2 search for a saddle and its ends in our DFT code, with the learned potential PET-MAD choosing the steps (131 atoms): 934 s on 16 vCPUs (AMD EPYC).", "rev-vdW-DF2 relaxation of a slab in our DFT code (115 atoms): 109 s on 16 vCPUs (Intel Xeon).", "rev-vdW-DF2 single point on a slab in our DFT code, with a search for lower electronic states, 3 runs (115 to 131 atoms): 36 to 521 s each on 16 vCPUs (AMD EPYC).", "r²SCAN+rVV10 single point on a slab in our DFT code, with a search for lower electronic states, 2 runs (115 to 131 atoms): 228 to 364 s each on 16 vCPUs (AMD EPYC, Intel Xeon).", "optB88-vdW single point on a slab in our DFT code, with a search for lower electronic states, 2 runs (115 to 131 atoms): 135 to 293 s each on 16 vCPUs (Intel Xeon).", "RPBE single point on a slab in our DFT code, with a search for lower electronic states, 2 runs (115 to 131 atoms): 62 to 85 s each on 16 vCPUs (AMD EPYC).", "searches for saddles and their ends with a learned potential, and not DFT (131 atoms): 28 s on one shared H100.", "rev-vdW-DF2 force constants of an adsorbate by finite differences in our DFT code, 3 runs (131 atoms): 644 to 2,091 s each on 16 vCPUs (AMD EPYC, Intel Xeon)."]}